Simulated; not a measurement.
{"formula": "CsGeBr3", "space_group": "R3m", "property": "relaxed structure and ground state", "method": {"name": "AM05", "program": "VASP 6.6.1", "in_general": "The crystal is relaxed with density functional theory in VASP, a plane-wave PAW code, using AM05, a GGA functional, with spin. DFT starts from a learned potential's guess (PET-MAD or PET-OMat) where that lies near the starting structure, and from the starting structure too where the guess goes far. A few collinear magnetic orders are tried wherever a moment survives, and the relaxation keeps the starting symmetry unless such an order lowers it. All this is at 0 K, for perfectly ordered crystals, without zero-point energy, spin–orbit coupling, a Hubbard U or long-range dispersion forces. VASP gives the energies, forces and stresses, and our own optimiser moves the atoms and the cell, with the stress corrected for the finite cutoff."}, "structure": {"cell": {"a": 7.932, "c": 10.057}, "sites": [["Cs", "3a", 0, 0, 0], ["Ge", "3a", 0, 0, 0.4768], ["Br", "9b", 0.1588, 0.8412, 0.3458]], "relaxed_in": "AM05", "starting_structure": "a calculated one from the Materials Project", "before_relaxation": {"space_group": "R3m", "cell": {"a": 7.939, "c": 10.005}, "sites": [["Cs", "3a", 0, 0, 0], ["Ge", "3a", 0, 0, 0.4758], ["Br", "9b", 0.1589, 0.8411, 0.3452]]}}, "values": {"volume_Å3_per_atom": 36.54, "density_g_per_cm3": 4.05, "formation_energy_eV_per_atom": -1.098, "band_gap_eV": 1.2, "least_direct_gap_eV": 1.2, "magnetic_order": "none"}, "notes_on_the_results": {"notes": ["Relaxed CsGeBr₃: space group R3m, 5 atoms in the primitive cell, 36.54 Å³ per atom, 4.05 g/cm³", "Neighbours: Cs has 12 Br (6 at 3.97, 3 at 4.02 and 3 at 4.11 Å) [CsBr₁₂ cuboctahedron]. Ge has 6 Br (3 at 2.55 and 3 at 3.15 Å) [GeBr₃ trigonal pyramid]. Br has 2 Ge at 2.55 and 3.15 Å (171° apart) and 4 Cs (2 at 3.97, 1 at 4.02 and 1 at 4.11 Å).", "Formation energy: −1.098 eV per atom, from bcc Cs (space group Im-3m), Ge (space group Fd-3m) and solid Br₂ (space group Cmce).", "Magnetism: no moments survive from a start with parallel spins.", "Band gap (AM05): 1.20 eV, direct, at the zone-boundary point k = (0, 0, 1.5). Here k is in the reciprocal axes of the conventional cell."]}, "run_times": {"this_calculation": ["VASP, AM05 single point (5 atoms, 32 k-points, spin-polarised, light settings): 23 s on 16 vCPUs (AMD EPYC).", "The learned potential PET-OMat, finite-difference Hessian to precondition DFT's relaxation, 2 runs (5 atoms): 10 to 14 s each on 4 vCPUs (AMD EPYC).", "VASP, AM05 relaxation, 2 runs (5 atoms, 4 steps): 63 s (32 k-points) and 1.8 min (108 k-points) on 16 vCPUs (AMD EPYC).", "VASP, AM05 single point with band energies (5 atoms, 54 k-points, bands at 68 k-points): 57 s on 16 vCPUs (AMD EPYC).", "Together these used 69 vCPU-minutes."]}}